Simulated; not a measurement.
{"formula": "Pd2Ga", "space_group": "Pnma", "property": "relaxed structure and ground state", "method": {"name": "PBEsol", "program": "VASP 6.6.1", "in_general": "The crystal is relaxed with density functional theory in VASP, a plane-wave PAW code, using PBEsol, a GGA functional, with spin. DFT starts from a learned potential's guess (PET-MAD or PET-OMat) where that lies near the starting structure, and from the starting structure too where the guess goes far. A few collinear magnetic orders are tried wherever a moment survives, and the relaxation keeps the starting symmetry unless such an order lowers it. All this is at 0 K, for perfectly ordered crystals, without zero-point energy, spin–orbit coupling, a Hubbard U or long-range dispersion forces. VASP gives the energies, forces and stresses, and our own optimiser moves the atoms and the cell, with the stress corrected for the finite cutoff."}, "structure": {"cell": {"a": 5.464, "b": 4.045, "c": 7.778}, "sites": [["Pd", "4c", 0.042, 0.25, 0.2099], ["Pd", "4c", 0.1646, 0.25, 0.5664], ["Ga", "4c", 0.2014, 0.25, 0.893]], "relaxed_in": "PBEsol", "starting_structure": "a measured one from the Crystallography Open Database", "before_relaxation": {"space_group": "Pnma", "cell": {"a": 5.483, "b": 4.056, "c": 7.786}, "sites": [["Pd", "4c", 0.0429, 0.25, 0.2106], ["Pd", "4c", 0.1651, 0.25, 0.5666], ["Ga", "4c", 0.2016, 0.25, 0.8932]]}}, "values": {"volume_Å3_per_atom": 14.33, "density_g_per_cm3": 10.92, "formation_energy_eV_per_atom": -0.666, "band_gap_eV": 0.0, "magnetic_order": "none"}, "measured": ["Measured at 295 K: a = 5.483 Å, b = 4.056 Å and c = 7.786 Å (Kovnir et al., Zeitschrift für Kristallographie - New Crystal Structures 223, 7, 2008; COD 8102983). The relaxed volume is 0.7% smaller. In the measured cell, the relaxed fractional coordinates put every atom within 0.01 Å of its measured place."], "notes_on_the_results": {"notes": ["Relaxed Pd₂Ga: space group Pnma, 12 atoms in the primitive cell, 14.33 Å³ per atom, 10.92 g/cm³", "Neighbours: Pd1 has 5 Ga (2 at 2.55, 1 at 2.61 and 2 at 2.84 Å) and 8 Pd at 2.80 to 2.98 Å. Pd2 has 5 Ga (2 at 2.54, 2 at 2.55 and 1 at 2.95 Å) and 8 Pd at 2.81 to 2.98 Å. Ga has 10 Pd at 2.54 to 2.95 Å. The shortest Ga–Ga distance is 3.42 Å.", "Formation energy: −0.666 eV per atom, from fcc Pd (space group Fm-3m, ferromagnetic in PBEsol, unlike the real metal) and α-Ga (space group Cmce).", "Magnetism: no moments. No lower state came from starting with parallel spins.", "Band gap (PBEsol): none, so it is a metal. The density of states at the Fermi level, averaged over about 0.1 eV, is 0.43 per eV per atom."]}, "run_times": {"this_calculation": ["VASP, PBEsol single point, 4 runs (12 atoms): from 42 s (36 k-points, spin-polarised, light settings) to 2.3 min (280 k-points) on 16 vCPUs, summing to 5.6 min.", "The learned potential PET-OMat, finite-difference Hessian to precondition DFT's relaxation (12 atoms): 7 s on 4 vCPUs (Intel Xeon).", "VASP, PBEsol relaxation (12 atoms, 120 k-points, 3 steps): 3.4 min on 16 vCPUs (Intel Xeon).", "VASP, PBEsol single point with band energies (12 atoms, 280 k-points, bands at 150 k-points): 4.3 min on 16 vCPUs (Intel Xeon).", "Together these used 3.5 vCPU-hours."]}}